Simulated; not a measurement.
{"formula": "Ho3CrB7", "space_group": "Cmcm", "property": "relaxed structure and formation energy", "method": {"name": "r²SCAN", "program": "our DFT code", "known_error": "On magnetic metals in our tests, it missed measured formation enthalpies by 0.08 eV per atom and volumes by 2% on average. Its competing phases and elements may have used one too. Put on one zero, their energies agreed within 0.13 meV per atom in nine of ten, but about one magnetic run in fifty ended in another state."}, "notes": ["A learned potential took the relaxation's first steps, and DFT finished it. No distortion of lower symmetry was looked for, except any that an order of spins or orbitals brings, so the crystal may be unstable against one.", "The hull is built from a list of measured and predicted phases of these elements, in the same method. Most of those were relaxed by a learned potential and then loosely by DFT, which in a few left the potential's cell as it was.", "The states at the Fermi level are averaged over about 0.1 eV.", "A label such as Ho1 counts that element's sites, in the structure's order.", "Our list of phases has no other structure of this formula, so none was compared.", "Ho is calculated as trivalent, with its 4f electrons held in the core, so their moment and levels are left out. Its PAW file is pslibrary's, regenerated with an added f projector that was set by agreement with VASP.", "Holding 4f in the core leaves false steps in formation energy from one lanthanide to the next. The energy above the hull mostly cancels these steps. r²SCAN puts the magnetic metals Cr, Fe and Co too low in energy beside many of their compounds, so one that has been made can seem unstable, most of all where that element is among its competing phases. In our tests, the formation energies of CoSb, Co₂P, Zr₂Co, HfCo₂, FeGe, FeSi and Cr₃Si lay about 0.1 to 0.2 eV per atom above measured ones, but those of Pt's alloys with Cr or Fe (CrPt₃, FePt, FePt₃ and Fe₃Pt) lay about as far below. A frozen 4f shell overstates the lanthanides' contraction. In our r²SCAN tests against measured cells, insulators' volumes were typically 2% too large with Pr or Nd and 1 to 2% too small with Dy to Tm, against 0.5% too large with Y, La or Lu.", "r²SCAN can give a metal moments that are too large, or that the real one lacks, and can choose the wrong order."], "structure": {"cell": {"a": 3.434, "b": 15.709, "c": 9.306}, "sites": [["Ho", "4c", 0, 0.2425, 0.25], ["Ho", "8f", 0, 0.1056, 0.5599], ["Cr", "4c", 0, 0.0532, 0.25], ["B", "4c", 0, 0.4581, 0.25], ["B", "8f", 0, 0.2731, 0.5329], ["B", "8f", 0, 0.3691, 0.651], ["B", "8f", 0, 0.4792, 0.5961]], "relaxed_in": "r²SCAN", "before_relaxation": {"source": "a measured one from the Crystallography Open Database", "space_group": "Cmcm", "cell": {"a": 3.422, "b": 15.714, "c": 9.303}, "sites": [["Ho", "4c", 0, 0.243, 0.25], ["Ho", "8f", 0, 0.107, 0.558], ["Cr", "4c", 0, 0.0564, 0.25], ["B", "4c", 0, 0.456, 0.25], ["B", "8f", 0, 0.274, 0.523], ["B", "8f", 0, 0.367, 0.648], ["B", "8f", 0, 0.481, 0.592]]}}, "values": {"formation_energy_eV_per_atom": -0.686, "energy_above_hull_meV_per_atom": 0, "band_gap_eV": 0.0, "states_at_fermi_level_per_eV_per_atom": 0.18, "unenhanced_sommerfeld_coefficient_mJ_per_K2_per_mol_of_atoms": 0.43, "density_g_per_cm3": 8.24, "volume_Å3_per_atom": 11.41, "magnetic_order_without_4f_moments": "antiferromagnetic", "kind_of_order_is_decided_in_this_method": true, "net_moment_without_4f_moments_μB_per_formula_unit": 0.0, "dimensions_of_bonding": 3, "is_polar": false, "nearest_neighbours_Å": {"B–B": 1.74, "Cr–B": 2.28, "Ho–B": 2.61}, "neighbours": {"Ho1": "11 B (10 at 2.62 to 2.68 and 1 at 3.39 Å), 1 Cr at 2.97 Å and 8 Ho (6 at 3.43 and 2 at 3.60 Å)", "Ho2": "11 B at 2.61 to 2.71 Å, 2 Cr at 3.00 and 3.06 Å and 7 Ho at 3.43 to 3.60 Å", "Cr": "10 B (2 at 2.28, 4 at 2.29 and 4 at 2.30 Å) and 5 Ho (1 at 2.97, 2 at 3.00 and 2 at 3.06 Å)", "B1": "2 B at 1.74 Å (111° apart), 2 Cr at 2.28 Å and 5 Ho (4 at 2.66 and 1 at 3.39 Å)", "B2": "3 B (1 at 1.87 and 2 at 1.96 Å) and 6 Ho at 2.64 to 2.71 Å", "B3 and B4": "3 B at 1.74 to 1.90 Å, 2 Cr at 2.29 to 2.30 Å and 4 Ho at 2.61 to 2.65 Å"}, "shortest_distances_of_other_pairs_Å": {"Cr–Cr": 3.43}, "lowest_mixture_of_other_formulas": [{"formula": "HoCrB4", "space_group": "Pbam", "share_of_atoms": 0.545, "formation_energy_eV_per_atom": -0.731, "structure_is_from": "the Materials Project"}, {"formula": "HoB2", "space_group": "P6/mmm", "share_of_atoms": 0.409, "formation_energy_eV_per_atom": -0.689, "structure_is_from": "the Materials Project"}, {"formula": "Ho", "share_of_atoms": 0.045}], "energy_above_that_mixture_meV_per_atom": -5}, "measured": ["Measured at an unlisted temperature: a = 3.422 Å, b = 15.714 Å and c = 9.303 Å (Poroshkovaya Metallurgiya 365, 417, 1993; COD 1511668). The relaxed volume is 0.3% larger. In the measured cell, the relaxed fractional coordinates put every atom within 0.10 Å of its measured place.", "Measured: volume 11.37 Å³/atom (diffraction)."], "notes_on_the_results": {"notes": ["The formation energy is relative to hcp Ho (taken without spin, though weak 5d moments would lower it by about 20 meV per atom), antiferromagnetic bcc Cr and α-rhombohedral B.", "The relaxed crystal is itself among the listed phases, one from the Materials Project, and the Materials Project or the COD lists a sample in its space group."]}, "run_times": {"relaxation_and_ground_state": ["The learned potential PET-OMat, first guess at the structure, which DFT may not use (22 atoms): 7 s on 4 vCPUs (Intel Xeon).", "Our DFT code, r²SCAN single point, 2 runs (22 atoms): 14 s (144 k-points, light settings) and 45 s (40 k-points, spin-polarised) on 4 vCPUs (AMD EPYC).", "Our DFT code, r²SCAN single point, 20 runs (spin-polarised): from 13 s (22 atoms, 144 k-points, light settings) to 1.8 min (88 atoms, 48 k-points, light settings) on 16 vCPUs (AMD EPYC), summing to 13 min.", "Our DFT code, r²SCAN relaxation, 2 runs (spin-polarised): 23 s (22 atoms, 192 k-points, 6 steps) and 33 s (44 atoms, 84 k-points, 5 steps) on 16 vCPUs (AMD EPYC).", "Our DFT code, r²SCAN single point with band energies (44 atoms, 216 k-points, bands at 114 k-points, spin-polarised): 2.0 min on 16 vCPUs (AMD EPYC).", "Together these used 4.2 vCPU-hours."]}}